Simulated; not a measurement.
{"formula": "Pb5(PO4)3Cl", "space_group": "P6_3/m", "property": "the electronic and static permittivities, Born charges and optical vibrations at Γ", "method": {"name": "the dielectric response, starting from the crystal as relaxed in PBE", "program": "our DFT code", "run_in": "PBE", "as_run": ["Our DFT code calculated the response to a field and the vibrations at Γ by perturbation theory in PBE, for the relaxed crystal."], "by_quantity": ["birefringence: PBE, of the electrons alone, at long wavelengths; in size", "refractive index: PBE, of the electrons alone, at long wavelengths"], "in_general": "Perturbation theory gives the electronic permittivity and, except in most magnets, the Born charges. Where it can't take the ground state's functional, another stands in. Harmonic vibrations give the ions' part. Against measurements, r²SCAN's electronic permittivity was typically 5% off (HSE06's 2%), at worst 31% high or 66% low, and the top frequency 3%. Across 120 crystals, r²SCAN's static permittivity was typically 4% off below 20, and 21% above. Our DFT code gives the electrons' response and force constants. A repeat uses VASP. Our own scripts take slopes where runs give only forces or Berry phases, impose symmetry and sum rules, find the modes, and apply Gonze and Lee's formulas."}, "notes": ["Our DFT code calculated the response to a field and the vibrations at Γ by perturbation theory in PBE, for the relaxed crystal."], "caution": "Some of these results are doubtful; see the notes after them.", "values": {"electronic_permittivity": 4.28, "static_permittivity": null, "refractive_index": 2.069, "birefringence": 0.002, "lowest_optical_vibration_at_Γ_in_cm⁻¹": -23, "highest_vibration_at_Γ_without_the_longitudinal_shift_in_cm⁻¹": 1043, "highest_vibration_at_Γ_with_the_longitudinal_shift_in_cm⁻¹": 1043}, "structure": {"cell": {"a": 10.215, "c": 7.382}, "sites": [["Pb", "4f", "1/3", "2/3", 0.0054], ["Pb", "6h", 0.261, 0.019, 0.25], ["P", "6h", 0.4117, 0.3787, 0.25], ["O", "6h", 0.1398, 0.6514, 0.25], ["O", "6h", 0.5302, 0.1209, 0.25], ["O", "12i", 0.088, 0.3614, 0.5799], ["Cl", "2b", 0, 0, 0]], "relaxed_in": "PBE", "starting_structure": "a measured one from the Crystallography Open Database"}, "notes_on_the_results": {"notes": ["Electronic permittivity ε∞, with the ions held: 4.29 in the plane of a and b and 4.28 along c, with a mean of 4.28. Well below the gap and above the vibrations, the mean gives a refractive index of 2.069, and the birefringence is 0.002, with the lower index for a field along c.", "Born charges in e, as means over directions, with their range over an element's sites: Pb +3.40 to +3.44, P +3.63, O −2.32 to −2.13, Cl −1.81.", "The static permittivity is too unsure to count as a result. A vibration at Γ is imaginary, at 23i cm⁻¹, so in PBE the crystal would distort, unless zero-point motion or heat holds it. The ions' response holds only at a minimum. Moving the atoms along the vibration at 23i cm⁻¹ would lower the space group to P6_3. From the electrons and the real vibrations alone, the static permittivity would be 26.3 in the plane of a and b and 37.6 along c, with a mean of 30.1.", "Optical vibrations at Γ, without the longitudinal shift, run from 23i to 1043 cm⁻¹, and number 123. Other imaginary ones lie at 4i cm⁻¹. The lowest one's kinetic energy is 61% Pb, 28% O and 10% P, and the highest one's 55% O and 45% P. With the field that a long polar wave brings, the polar vibrations reach 1036 cm⁻¹ at most, so the highest frequency is still the 1043 of one that isn't polar.", "By site, the lowest vibration's kinetic energy is 47% Pb2, 25% O3, 14% Pb1 and 10% P."], "on_the_method": {"caveats": ["The static permittivity is too unsure to count as a result. A vibration at Γ is imaginary, at 23i cm⁻¹, so in PBE the crystal would distort, unless zero-point motion or heat holds it.", "Other imaginary ones lie at 4i cm⁻¹."]}}, "run_times": {"this_calculation": ["Our DFT code, PBE DFPT Γ-point phonons, permittivity and Born charges with their ground state (42 atoms, 3×3×3 k-mesh, 4×4×4 k-mesh for the field's response in a reduced basis): 26 min on 16 vCPUs (Intel Xeon)."]}}